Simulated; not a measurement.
{"formula": "Zn7GaAl4", "space_group": "P-3m1", "property": "electric field gradients and quadrupole couplings", "method": {"name": "r²SCAN", "program": "dft", "known_error": "In our tests on 74 crystals, 83 quadrupole couplings of various elements lay typically 10% from the measured ones, and within 25% four times in five, though small ones can be far off."}, "caution": "Some of these results are doubtful; see the notes after them.", "structure": {"cell": {"a": 2.837, "c": 26.176}, "sites": [["Zn", "1a", 0, 0, 0], ["Zn", "2c", 0, 0, 0.2473], ["Zn", "2d", "1/3", "2/3", 0.1667], ["Zn", "2d", "1/3", "2/3", 0.4144], ["Ga", "1b", 0, 0, 0.5], ["Al", "2d", "1/3", "2/3", 0.669], ["Al", "2d", "1/3", "2/3", 0.9167]], "relaxed_in": "r²SCAN", "starting_structure": "a calculated one from the Alexandria database"}, "values": {"sites": null}, "ground_state": {"method": "r²SCAN", "program": "dft", "energy_above_hull_meV_per_atom": 37, "magnetic_order": "none"}, "notes_on_the_results": {"notes": ["The gradients are for atoms at rest. Vzz is the tensor's principal value of largest size, in 10²¹ V/m², and η its asymmetry. C_Q is the size of eQVzz/h, for ²⁷Al, which has spin 5/2 and Q = +146.6 mb (Stone, IAEA, INDC(NDS)-0833, 2021). A site's number counts its element's sites in the structure's order. None is given as a value, since a gradient at Al didn't settle.", "At Al1, Vzz = −0.050 along c and η = 0, so ²⁷Al has C_Q = 0.177 MHz and its highest NQR line at 0.053 MHz. A coarser mesh of k-points changes it by 49%.", "The gradient at Al2 didn't settle, since its Vzz of about −0.09 changes by 0.05 on a coarser mesh of k-points.", "By Löwdin's projections, Al1's p orbital along the axis of Vzz holds 1.10 electrons, and the two across it 0.78 each on average. These counts move charge from anions to cations, so they compare only between sites with like neighbours, and to about 0.03 electron. In our tests such counts followed large changes of a gradient, but not always those of about 10%.", "Vzz at other sites: Zn1 −2.89, Zn2 −2.27, Zn3 −2.33, Zn4 −1.47, Ga −2.04.", "At another element's site that isn't called unsure, a coarser mesh of k-points may change the gradient by up to a quarter, or by 0.04 × 10²¹ V/m² where it is small."]}, "run_times": {"this_property": ["r²SCAN single point with electric field gradients (12 atoms, 1,152 k-points): 12 s on 16 vCPUs (AMD EPYC).", "r²SCAN single point with electric field gradients (12 atoms, 578 k-points): 18 s on 4 vCPUs (AMD EPYC).", "r²SCAN single point (12 atoms, 648 k-points): 22 s on 4 vCPUs (AMD EPYC).", "Together these used 5.9 vCPU-minutes."]}}